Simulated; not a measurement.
{"material": "amorphous SiO₂/largely crystalline HfO₂ with an oxide layer of 75% Li and 25% Ba", "family": "dipole layers between amorphous silica and largely crystalline hafnia", "design": {"dopant": "Li", "codopant": "Ba", "share": 25}, "added_cations_1e14_per_cm2": {"Ba": 1.81, "Li": 5.44}, "method": "Learned potentials made this structure. NEP89 quenched the two films, and PET-MAD relaxed them, and then, with every mass set to 25 u, melted the middle of the stack at 5000 K, held it at 3200 K for 4.5 ps, cooled it to 1400 K in 9 ps and then to 100 K, and relaxed it. r²SCAN at 500 eV (PAW, Γ point, dipole correction) then relaxed it for up to 12 steps, towards 0.12 eV/Å. Atoms tagged 0 stayed where the potentials put them, and those tagged 2 moved as one body. The undoped stacks' and crystalline oxides' values were calculated beforehand in the DFT code, with the same PAW files. A threshold shift is the vacuum step of a blank, which is the same stack with a layer of HfO₂, less this stack's.", "check_against_measurements": "This method missed its check: for six elements, differences between mean shifts were 0.32 V off, where 0.25 was allowed and predicting no change gives 0.44. That supports a large change's direction, and not its size. The other quantities are unchecked. No measured shift was compared for Ba. No measured shift was compared for Li.", "limits": "There is no silicon channel, gate metal or fixed charge, and the layer was put at the interface by hand. The potentials have no explicit long-range electrostatics. PET-MAD's energies favour large dipoles more than r²SCAN's do, so it probably exaggerates differences between layers. The slab's free faces can set its gap. The melt's height is fixed by an assumed volume for each oxide, which the added thickness mostly repeats.", "note": "This is one small glass. Its step scatters from glass to glass by 0.6 to 1.2 V, depending on the layer, so only the mean of many is a prediction. A state's shares are as the DFT code divides it among the atoms, and another division would give other shares.", "zero_of_the_shifts": "The blank only adds HfO₂ to HfO₂, which should shift nothing, yet its vacuum step lies 0.26 ± 0.05 V from that of the stack with no layer, for an unknown cause. So the zero of these shifts is unsure by about that much, and those from the blank were mostly more negative than the measured ones.", "threshold_shift_of_all_cells_V": {"mean": -1.077, "standard_error": 0.077, "cells": 126, "mean_from_the_stack_with_no_layer": -0.805}, "r2SCAN": {"vacuum_step_hafnia_less_silica_eV": -0.14, "slab_gap_eV": 4.287, "highest_filled_state_shares": {"O": 0.95, "Si": 0.0, "Hf": 0.05, "Li": 0.0, "Ba": 0.0}, "lowest_empty_state_shares": {"O": 0.67, "Si": 0.29, "Hf": 0.01, "Li": 0.03, "Ba": 0.01}, "threshold_shift_V": -1.453, "largest_force_left_eV_per_angstrom": 0.066, "dopants": {"Ba": {"effective_coordination_number": 5.97, "oxygen_bond_angstrom": 2.755, "share_of_its_oxygens_on_Si": 0.5, "share_of_its_oxygens_on_Hf": 0.57}, "Li": {"effective_coordination_number": 3.3, "oxygen_bond_angstrom": 1.941, "share_of_its_oxygens_on_Si": 0.5, "share_of_its_oxygens_on_Hf": 0.7}}, "Si_O_Si_bridges": 43, "oxygens_on_one_Si": 10, "O_O_bonds": 0}, "structure_from_the_learned_potentials": {"cell_angstrom": [10.5, 10.5, 28.0], "elements": "O O O Si O O Si O O Si Si Si O O Si Si O Si O Si O Si Si Si O O Si O Si O O O Si Si O O Si O O Si O O Si O O O O O O O O O O Si O Si Si O O Si O O O O O O O O Si O O O O O O O Hf Hf Hf Hf Hf Hf O Hf O Hf O O O O Hf O Hf O O O Hf O O Hf O O O O O O Hf Hf O O O O Hf Hf O O O O O O O O O O Hf O O O O O Hf Hf Hf Hf O Hf O Hf O O O O O Hf Li Ba Li Ba O Li Li O Li O O O Li", "tags": "1001000010000011101111011111001000101000010000101111001100011000011101012112222121111112122211222211221111112121212121112122212122112222121212211111111111111", "positions_angstrom": [[2.263, 8.458, 11.603], [1.394, 6.51, 7.473], [8.62, 4.161, 5.216], [0.798, 5.103, 12.061], [8.257, 10.079, 8.756], [5.277, 7.773, 5.688], [3.845, 8.242, 6.256], [9.301, 0.424, 6.654], [4.735, 8.287, 10.282], [4.896, 7.31, 8.966], [1.675, 0.043, 8.842], [8.517, 4.153, 8.344], [9.757, 8.275, 7.387], [2.667, 0.768, 7.805], [8.585, 9.488, 10.296], [7.001, 1.599, 11.116], [5.585, 1.631, 12.009], [6.628, 7.547, 6.542], [4.348, 5.861, 9.579], [2.251, 0.875, 13.774], [4.003, 2.114, 9.957], [5.112, 3.77, 15.589], [4.367, 3.67, 6.259], [3.919, 8.104, 11.716], [10.175, 9.607, 10.852], [0.25, 3.614, 12.132], [9.212, 6.48, 10.335], [1.322, 5.739, 13.427], [2.022, 5.938, 6.091], [6.277, 7.185, 8.109], [8.272, 7.863, 10.427], [3.202, 4.806, 6.124], [3.911, 0.792, 6.794], [8.727, 9.536, 7.305], [6.536, 2.254, 9.653], [3.847, 7.892, 7.86], [1.237, 9.74, 11.426], [3.892, 2.138, 5.836], [4.679, 3.568, 7.848], [0.535, 7.675, 8.194], [0.061, 2.708, 6.385], [8.151, 2.436, 11.783], [7.195, 4.681, 5.886], [7.486, 8.92, 6.474], [1.434, 8.998, 8.438], [0.747, 5.16, 5.374], [6.462, 4.661, 15.375], [3.81, 9.864, 6.013], [10.499, 6.98, 9.513], [7.53, 10.46, 11.134], [3.268, 7.145, 15.348], [3.309, 10.429, 14.548], [7.202, 4.192, 7.424], [10.064, 4.243, 6.036], [9.88, 6.024, 11.732], [3.589, 5.343, 10.95], [5.148, 2.332, 8.777], [7.341, 6.294, 5.825], [0.371, 0.977, 8.64], [4.157, 2.367, 11.564], [2.047, 0.18, 10.389], [2.702, 7.331, 5.501], [9.688, 4.899, 7.487], [8.979, 2.593, 8.461], [5.714, 4.137, 5.408], [1.977, 5.211, 10.859], [4.232, 3.998, 11.627], [8.464, 5.139, 9.672], [9.943, 1.676, 7.509], [3.91, 6.499, 12.066], [5.21, 1.019, 7.79], [4.686, 8.814, 12.91], [10.002, 0.936, 22.784], [10.015, 9.944, 19.17], [3.005, 9.434, 19.035], [1.253, 3.329, 20.768], [3.005, 4.746, 21.249], [1.253, 2.084, 22.356], [8.258, 7.328, 22.359], [1.091, 8.718, 18.564], [6.505, 4.747, 21.249], [8.29, 8.881, 18.696], [1.186, 10.435, 12.878], [6.436, 5.652, 17.254], [9.837, 7.479, 18.69], [8.291, 3.347, 18.624], [7.069, 7.462, 17.936], [8.264, 8.578, 20.776], [7.107, 1.975, 17.856], [1.254, 5.857, 20.969], [10.006, 9.992, 21.262], [1.256, 8.578, 20.776], [10.17, 5.946, 17.463], [1.578, 7.026, 17.529], [10.009, 8.625, 22.738], [3.004, 8.627, 22.732], [8.254, 2.081, 22.354], [3.002, 3.379, 22.724], [8.622, 8.702, 13.787], [7.854, 8.304, 15.459], [10.003, 3.377, 22.729], [4.753, 0.608, 20.965], [6.467, 9.712, 19.174], [4.808, 4.223, 17.168], [4.59, 9.512, 16.895], [8.907, 1.627, 15.522], [1.306, 3.366, 18.601], [3.081, 5.643, 16.828], [4.756, 5.861, 20.961], [3.1, 1.785, 12.654], [6.502, 3.378, 22.72], [2.891, 4.535, 19.022], [3.002, 9.995, 21.258], [4.872, 8.548, 18.582], [3.009, 6.184, 22.777], [8.402, 4.811, 17.196], [8.256, 0.605, 20.97], [8.208, 9.802, 16.847], [1.264, 1.626, 14.801], [9.359, 6.988, 15.927], [3.004, 0.938, 22.78], [0.914, 9.793, 16.835], [1.252, 0.606, 20.971], [4.751, 3.334, 20.765], [6.504, 9.996, 21.257], [6.623, 4.63, 19.067], [6.506, 6.184, 22.776], [4.556, 6.685, 17.864], [8.26, 3.329, 20.768], [8.257, 5.858, 20.965], [0.31, 1.159, 16.522], [4.593, 8.685, 15.037], [4.752, 2.084, 22.35], [4.757, 7.331, 22.355], [10.005, 6.182, 22.781], [10.006, 4.744, 21.253], [10.1, 4.611, 19.143], [1.256, 7.329, 22.36], [9.977, 2.309, 18.013], [6.507, 8.626, 22.729], [6.097, 7.37, 15.418], [4.755, 8.583, 20.773], [6.502, 0.938, 22.778], [7.165, 1.0, 16.145], [3.088, 0.217, 17.315], [0.726, 8.005, 14.4], [5.039, 0.897, 14.026], [8.875, 3.755, 13.963], [1.19, 4.598, 16.921], [3.171, 5.728, 13.851], [9.807, 2.637, 10.987], [3.714, 4.417, 15.057], [7.113, 9.538, 13.009], [6.367, 10.046, 14.824], [5.553, 2.213, 15.323], [1.961, 1.783, 17.594], [4.741, 3.721, 18.942]]}, "structure_after_r2SCAN": {"cell_angstrom": [10.5, 10.5, 28.0], "elements": "O O O Si O O Si O O Si Si Si O O Si Si O Si O Si O Si Si Si O O Si O Si O O O Si Si O O Si O O Si O O Si O O O O O O O O O O Si O Si Si O O Si O O O O O O O O Si O O O O O O O Hf Hf Hf Hf Hf Hf O Hf O Hf O O O O Hf O Hf O O O Hf O O Hf O O O O O O Hf Hf O O O O Hf Hf O O O O O O O O O O Hf O O O O O Hf Hf Hf Hf O Hf O Hf O O O O O Hf Li Ba Li Ba O Li Li O Li O O O Li", "tags": "1001000010000011101111011111001000101000010000101111001100011000011101012112222121111112122211222211221111112121212121112122212122112222121212211111111111111", "positions_angstrom": [[2.238, 8.494, 11.564], [1.394, 6.51, 7.473], [8.62, 4.161, 5.216], [0.805, 5.151, 12.022], [8.257, 10.079, 8.756], [5.277, 7.773, 5.688], [3.845, 8.242, 6.256], [9.301, 0.424, 6.654], [4.726, 8.328, 10.233], [4.896, 7.31, 8.966], [1.675, 0.043, 8.842], [8.517, 4.153, 8.344], [9.757, 8.275, 7.387], [2.667, 0.768, 7.805], [8.574, 9.512, 10.301], [7.007, 1.666, 11.101], [5.579, 1.694, 11.971], [6.628, 7.547, 6.542], [4.354, 5.87, 9.552], [2.21, 0.983, 13.702], [3.992, 2.127, 9.93], [5.097, 3.949, 15.358], [4.367, 3.67, 6.259], [3.894, 8.166, 11.653], [10.173, 9.645, 10.804], [0.302, 3.656, 12.128], [9.183, 6.5, 10.319], [1.326, 5.854, 13.348], [2.022, 5.938, 6.091], [6.277, 7.185, 8.109], [8.257, 7.889, 10.415], [3.202, 4.806, 6.124], [3.911, 0.792, 6.794], [8.727, 9.536, 7.305], [6.54, 2.298, 9.632], [3.847, 7.892, 7.86], [1.221, 9.782, 11.393], [3.892, 2.138, 5.836], [4.679, 3.568, 7.848], [0.535, 7.675, 8.194], [0.061, 2.708, 6.385], [8.147, 2.503, 11.769], [7.195, 4.681, 5.886], [7.486, 8.92, 6.474], [1.434, 8.998, 8.438], [0.747, 5.16, 5.374], [6.412, 4.859, 15.042], [3.81, 9.864, 6.013], [10.484, 6.984, 9.504], [7.522, 10.527, 11.089], [3.307, 7.298, 15.133], [3.278, 10.546, 14.467], [7.202, 4.192, 7.424], [10.064, 4.243, 6.036], [9.847, 6.019, 11.702], [3.58, 5.389, 10.924], [5.148, 2.332, 8.777], [7.341, 6.294, 5.825], [0.371, 0.977, 8.64], [4.153, 2.424, 11.524], [2.066, 0.207, 10.373], [2.702, 7.331, 5.501], [9.688, 4.899, 7.487], [8.979, 2.593, 8.461], [5.714, 4.137, 5.408], [1.973, 5.27, 10.806], [4.236, 4.05, 11.578], [8.423, 5.18, 9.636], [9.943, 1.676, 7.509], [3.916, 6.566, 12.012], [5.21, 1.019, 7.79], [4.67, 8.952, 12.786], [10.031, 1.224, 22.497], [10.066, 10.212, 18.86], [3.037, 9.663, 18.744], [1.282, 3.617, 20.481], [3.034, 5.034, 20.962], [1.281, 2.372, 22.069], [8.287, 7.616, 22.072], [1.133, 8.929, 18.301], [6.533, 5.036, 20.961], [8.333, 9.125, 18.422], [1.159, 10.521, 12.814], [6.461, 5.927, 16.915], [9.873, 7.719, 18.446], [8.263, 3.613, 18.355], [7.131, 7.719, 17.64], [8.293, 8.866, 20.489], [7.084, 2.217, 17.634], [1.283, 6.145, 20.682], [10.034, 10.281, 20.975], [1.285, 8.866, 20.488], [10.174, 6.177, 17.222], [1.586, 7.22, 17.27], [10.037, 8.913, 22.451], [3.033, 8.915, 22.445], [8.283, 2.37, 22.067], [3.031, 3.667, 22.437], [8.609, 8.847, 13.484], [7.894, 8.557, 15.193], [10.032, 3.666, 22.442], [4.782, 0.896, 20.678], [6.512, 9.97, 18.884], [4.888, 4.455, 16.929], [4.672, 9.746, 16.659], [8.858, 1.896, 15.32], [1.268, 3.563, 18.329], [3.081, 5.775, 16.682], [4.784, 6.149, 20.674], [3.072, 1.866, 12.585], [6.53, 3.666, 22.433], [2.895, 4.785, 18.677], [3.031, 10.283, 20.971], [4.915, 8.784, 18.34], [3.038, 6.472, 22.49], [8.408, 5.02, 16.865], [8.285, 0.893, 20.682], [8.34, 10.068, 16.571], [1.209, 1.752, 14.683], [9.362, 7.213, 15.683], [3.032, 1.226, 22.493], [0.935, 9.934, 16.551], [1.28, 0.894, 20.684], [4.78, 3.623, 20.478], [6.532, 10.284, 20.97], [6.661, 4.934, 18.789], [6.534, 6.473, 22.489], [4.596, 6.928, 17.6], [8.288, 3.617, 20.48], [8.285, 6.146, 20.678], [0.208, 1.287, 16.374], [4.62, 8.799, 14.882], [4.781, 2.372, 22.063], [4.786, 7.619, 22.068], [10.033, 6.471, 22.494], [10.034, 5.032, 20.966], [10.087, 4.869, 18.866], [1.284, 7.618, 22.073], [9.948, 2.549, 17.807], [6.535, 8.915, 22.442], [6.175, 7.519, 15.207], [4.784, 8.871, 20.486], [6.53, 1.226, 22.491], [7.155, 1.215, 15.941], [3.075, 0.41, 16.921], [0.828, 8.154, 14.326], [5.02, 1.02, 13.899], [8.802, 4.094, 13.9], [1.156, 4.792, 16.666], [3.152, 5.875, 13.757], [9.883, 2.502, 11.187], [3.649, 4.528, 14.901], [7.056, 9.703, 12.838], [6.404, 10.212, 14.62], [5.531, 2.386, 15.128], [1.885, 1.938, 17.383], [4.817, 3.979, 18.679]]}, "run_times": ["melt and quench of 2 cells with the learned potential PET-MAD, 64 runs (157 atoms): 1,957 to 4,808 s each on 4 vCPUs (AMD EPYC, Intel Xeon).", "r²SCAN relaxation, 126 runs (157 atoms): 85 to 944 s each on 16 vCPUs (AMD EPYC, Intel Xeon).", "HSE06 single point, 4 runs (157 atoms): 383 to 562 s each on 16 vCPUs (AMD EPYC)."]}